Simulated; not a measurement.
{"formula": "BaCaNi", "space_group": "C2/m", "property": "relaxed structure and formation energy", "method": {"name": "r²SCAN+rVV10", "program": "dft", "known_error": "On crystals of molecules or chains in our tests, it missed measured formation enthalpies by 0.07 eV per atom and volumes by 3% on average. Its competing phases and elements may have used any of our builds. Put on one zero, their energies agreed within 0.13 meV per atom in nine of ten, but about one magnetic run in fifty ended in another state."}, "notes": ["A learned potential took the relaxation's first steps, and DFT finished it. No distortion of lower symmetry was looked for, except any that an order of spins or orbitals brings, so the crystal may be unstable against one.", "The hull is built from a list of measured and predicted phases of these elements, in the same method. Most of those were relaxed by a learned potential and then loosely by DFT, which in a few left the potential's cell as it was.", "In our tests the cohesive energies of 22 transition metals missed by 0.4 eV per atom on average, and a compound carries its elements' errors in proportion.", "The states at the Fermi level are averaged over about 0.1 eV."], "caution": "Some of these results are doubtful; see the notes after them.", "values": {"formation_energy_eV_per_atom": 0.027, "energy_above_hull_meV_per_atom": 88, "cohesive_energy_eV_per_atom": 3.09, "band_gap_eV": 0.0, "states_at_fermi_level_per_eV_per_atom": 0.79, "unenhanced_sommerfeld_coefficient_mJ_per_K2_per_mol_of_atoms": 1.87, "density_g_per_cm3": 3.77, "volume_Å3_per_atom": 34.63, "magnetic_order": "ferromagnetic", "kind_of_order_is_decided_in_this_method": false, "net_moment_μB_per_formula_unit": 0.12, "dimensions_of_bonding": 1, "is_polar": false, "nearest_neighbours_Å": {"Ni–Ni": 2.33, "Ca–Ni": 2.86, "Ba–Ni": 3.11}, "neighbours": {"Ba": "3 Ni (1 at 3.11 and 2 at 3.17 Å) and 3 Ca (2 at 3.92 and 1 at 4.00 Å)", "Ca": "3 Ni (1 at 2.86 and 2 at 2.98 Å) and 3 Ba (2 at 3.92 and 1 at 4.00 Å)", "Ni": "2 Ni at 2.33 Å (124° apart), 3 Ca (1 at 2.86 and 2 at 2.98 Å) and 3 Ba (1 at 3.11 and 2 at 3.17 Å)"}, "lowest_mixture_of_other_formulas": [{"formula": "Ca3Ni2", "space_group": "C2/m", "share_of_atoms": 0.417, "formation_energy_eV_per_atom": -0.078, "structure_is_from": "our own calculations"}, {"formula": "Ba", "share_of_atoms": 0.333}, {"formula": "CaNi2", "space_group": "Fd-3m", "share_of_atoms": 0.25, "formation_energy_eV_per_atom": -0.113, "structure_is_from": "the Materials Project"}], "energy_above_that_mixture_meV_per_atom": 88}, "structure": {"cell": {"a": 15.255, "b": 4.107, "c": 6.751, "beta": 100.75}, "sites": [["Ba", "4i", 0.1509, 0, 0.2975], ["Ca", "4i", 0.4025, 0, 0.2048], ["Ni", "4i", 0.2388, 0, 0.9177]], "relaxed_in": "r²SCAN+rVV10", "before_relaxation": {"source": "a calculated one from the Alexandria database", "space_group": "C2/m", "cell": {"a": 15.216, "b": 4.206, "c": 6.754, "beta": 100.48}, "sites": [["Ba", "4i", 0.1494, 0, 0.3038], ["Ca", "4i", 0.4012, 0, 0.1996], ["Ni", "4i", 0.2382, 0, 0.9132]]}}, "notes_on_the_results": {"notes": ["The strongest bonds, judged by their lengths, form chains, and the shortest contact between those is Ba–Ca at 4.15 Å.", "The formation energy is relative to bcc Ba, fcc Ca and ferromagnetic fcc Ni.", "Another structure of this formula, one from Alexandria in space group P2_1/m, lies 20 meV per atom below the crystal. That structure has a formation energy of 0.006 eV per atom and 34.6 Å³ per atom, and is listed with 6 atoms in its primitive cell. On its own mesh of k-points, that structure's gap is zero in r²SCAN+rVV10.", "The magnetic order is undecided, since the lowest states are too close to rank with confidence. DFT often gives a metal weak moments that the real one lacks, so this one's may not be real.", "The Ba–Ca contact of 4.15 Å isn't counted as a bond, but is at most 5% longer than the mean of the bonds in the metals Ba and Ca, so the crystal's bonding may well be three-dimensional after all."]}, "run_times": {"relaxation_and_ground_state": ["The learned potential PET-OMat, first guess at the structure, which DFT may not use (6 atoms): 7 s on 4 vCPUs (Intel Xeon).", "r²SCAN+rVV10 single point, 3 runs (6 atoms): from 16 s (200 k-points, light settings) to 42 s (48 k-points, spin-polarised) on 4 vCPUs (Intel Xeon), summing to 74 s.", "r²SCAN+rVV10 single point, 16 runs: from 11 s (6 atoms, 200 k-points, spin-polarised, light settings) to 95 s (12 atoms, 288 k-points, spin-polarised) on 16 vCPUs, summing to 9.8 min.", "r²SCAN+rVV10 relaxation (6 atoms, 200 k-points, 6 steps): 8 s on 16 vCPUs (Intel Xeon).", "r²SCAN+rVV10 single point with band energies (6 atoms, 576 k-points, bands at 315 k-points, spin-polarised): 70 s on 16 vCPUs (Intel Xeon).", "Together these used 3.1 vCPU-hours."]}}